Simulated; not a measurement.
{"molecule": "InF2Cl", "what": "The cross section and rate for the ionisation of chlorodifluoroindium by electrons, with its polarisability, in the gas", "formula": "ClF2In", "about": "Each species is calculated as one molecule in vacuum, in its lowest form found. Molecules are chosen to fill series, and some have never been made.", "series": ["The ions of MF2Cl, in the gas", "The ions of InClX2, in the gas", "The ions of InF2X, in the gas", "The ions of InFₙCl, in the gas", "The ions of InF₃₋ₙClₙ, in the gas"], "method": {"structure": "The lowest form found of the neutral, a singlet, from starts that the learned potential OrbMol-v2 proposed. It was relaxed in ωB97X-D3(BJ), in PySCF.", "cross_section": "The binary-encounter-Bethe (BEB) model of Kim and Rudd (Phys. Rev. A 50, 3954), a formula with no fitted constant, on the binding and kinetic energies of Hartree–Fock orbitals from PySCF 2.15.1. Those are in def2-TZVP. The level with the largest share (95%) of the orbital that ωB97X-D3(BJ)'s ion lacks is moved to ωB97M-V's vertical ionisation energy, as is any that lies above that, and the others keep Hartree–Fock's energies, which are often too deep. The rates depend strongly on those levels, so they're rougher than the peak. It's the total over all the ions that a collision gives, but leaves out excitation followed by autoionisation. Orbitals of like energies are listed together. Atoms beyond Ne have that basis uncontracted, and SBKJC core potentials, after Huo and Kim (Chem. Phys. Lett. 319, 576). Ionisation from those cores is left out.", "on_G₀W₀'s_levels": "The same sum, on ωB97X-D3(BJ)'s orbitals in that basis, with their binding energies from PySCF's G₀W₀ (density-fitted, by analytic continuation), and with no level moved. Each estimates a band of the photoelectron spectrum, without spin–orbit coupling, though beyond about 20 eV a real band often breaks up into satellites. Levels that DFT puts deeper than 40 eV only keep DFT's energies, and are marked so. A level's make-up is Löwdin's, in the free atoms' orbitals.", "dipole_and_polarisability": "ωB97M-V without its VV10 term, in PySCF, with all electrons in x2c-TZVPPall and diffuse functions. The polarisability is the electronic part alone, from the dipole in small static fields."}, "checks_against_measurements": ["On 13 measured peak cross sections of main-group molecules (etchants, CO2 and halides of Si, Ga, Ge and Sn), BEB on Hartree–Fock's levels is off by a mean of 1.54 Å² (20.6%), and it misses the limits that were set beforehand (20% in values, 50% in their differences, and 85% of those with the right sign). Its mean signed error is -9.8%, and its largest is 3.71 Å². Its differences between related molecules are 38% off, and 10 of the 11 that are clearly not zero have the right sign. On those 13, BEB on G₀W₀'s levels is off by 22.7%, and misses the limits too. On 7 more (alcohols, oxides of nitrogen and C2H2), which are too few to judge, the two are off by 12.5% and 20.6%, or 16.1% and 19.5% with a rough value for SiMe4.", "The rates, and the cross sections away from the peak, aren't checked.", "On 240 measured photoelectron bands up to 20 eV, of 50 small closed-shell molecules with no metal (matched in order), G₀W₀ is off by a mean of 0.24 eV (1.6%) and at most 1.0 eV, which passes the limit of 3% that was set beforehand. On 58 measured first bands of closed shells, many with heavy atoms, G₀W₀ is off by a mean of 0.15 eV (1.3%) and at most 0.5 eV, which passes the limit of 3% that was set beforehand. Radicals' aren't checked.", "On 16 measured polarisabilities (of hydrides, halides, three metallocenes and OsO4), ωB97M-V is off by a mean of 0.31 Å³ (3.6%), which passes the limit of 6% that was set beforehand, as do its trends. It had no case like this one, so this counts as unchecked."], "vertical_ionisation_energy_eV": {"ωB97M-V": 12.54, "PBE0-D3(BJ)": 12.39, "r²SCAN-D4": 12.12, "B2GP-PLYP-D3(BJ)": 12.52, "CCSD(T)": 12.57}, "Hartree–Fock_orbitals_[binding_eV,kinetic_eV,electrons]": [[13.3, 25.8, 2, "moved to the ionisation energy"], [13.4, 23.7, 2], [14.5, 38.5, 2], [16.3, 84.8, 4], [16.8, 78.8, 6], [18.0, 68.7, 2], [28.9, 63.0, 2], [30.3, 122.5, 8], [31.3, 74.2, 2], [41.5, 104.0, 4], [99.7, 89.5, 6], [146.9, 59.6, 2], [714.3, 1013.5, 4]], "BEB_cross_section_Å²": {"15 eV": 0.356, "20 eV": 1.76, "30 eV": 4.14, "50 eV": 6.71, "70 eV": 7.67, "100 eV": 7.98, "200 eV": 7.07, "500 eV": 4.6, "1000 eV": 2.92}, "its_peak": {"eV": 98, "Å²": 7.98}, "BEB_rate_coefficient_for_Maxwellian_electrons_m³_per_s": {"kT = 2 eV": {"value": 5.1e-17, "with_the_methods'_highest_and_lowest_ionisation_energies": [5.1e-17, 5.9e-17]}, "kT = 3 eV": {"value": 6.6e-16, "with_the_methods'_highest_and_lowest_ionisation_energies": [6.5e-16, 7.1e-16]}, "kT = 5 eV": {"value": 6e-15, "with_the_methods'_highest_and_lowest_ionisation_energies": [6e-15, 6.3e-15]}, "kT = 10 eV": {"value": 4e-14, "with_the_methods'_highest_and_lowest_ionisation_energies": [4e-14, 4.1e-14]}}, "on_G₀W₀'s_levels": {"G₀W₀_levels_[binding_eV,kinetic_eV,electrons,make-up]": [[12.6, 29.1, 2, "92% Cl 3p"], [12.8, 25.9, 2, "94% Cl 3p"], [13.6, 63.1, 2, "52% F 2p, 43% Cl 3p"], [14.3, 86.4, 4, "98% F 2p"], [14.8, 62.5, 2, "67% F 2p, 25% Cl 3p"], [14.8, 78.3, 4, "90% F 2p"], [16.5, 59.2, 2, "58% F 2p, 22% In 5s"], [25.2, 78.5, 2, "55% In 4d, 38% Cl 3s"], [26.8, 120.9, 8, "96% In 4d"], [27.2, 57.8, 2, "48% Cl 3s, 45% In 4d"], [35.6, 104.7, 4, "89% F 2s"], [87.2, 89.8, 6, "100% In 4p", "DFT's"], [130.3, 60.4, 2, "100% In 4s", "DFT's"], [672.9, 1012.9, 4, "100% F 1s", "DFT's"]], "BEB_cross_section_Å²": {"15 eV": 0.493, "20 eV": 2.31, "30 eV": 5.01, "50 eV": 7.88, "70 eV": 8.9, "100 eV": 9.2, "200 eV": 8.09, "500 eV": 5.22, "1000 eV": 3.3}, "its_peak": {"eV": 98, "Å²": 9.2}, "BEB_rate_coefficient_for_Maxwellian_electrons_m³_per_s": {"kT = 2 eV": 7.1e-17, "kT = 3 eV": 8.8e-16, "kT = 5 eV": 7.7e-15, "kT = 10 eV": 4.9e-14}, "agreement": "Its first level, at 12.64 eV, is 1% above ωB97M-V's vertical ionisation energy without its spin–orbit shift. Its peak is 15% above that on Hartree–Fock's levels, and its rate at kT = 3 eV is 34% above theirs."}, "in_ωB97M-V": {"dipole_moment_D": 1.25, "mean_polarisability_Å³": 6.71}, "atoms_in_ωB97X-D3(BJ)_Å": "In 0.000 0.000 0.000; F 0.470 1.160 -1.463; F 1.397 -0.288 1.292; Cl -2.048 -0.961 0.186", "run_times": ["ωB97X-D3(BJ) relaxations of a neutral species, with its vibrations, and its single points in four functionals and with spin–orbit coupling, and its ions at that structure, its Hartree–Fock orbitals and its dipole in small fields, in PySCF (4 atoms): 186 s on 4 vCPUs (AMD EPYC).", "ωB97X-D3(BJ) single points of a neutral and its cation, with the neutral's Hartree–Fock orbitals and G0W0 levels, in PySCF (4 atoms): 49 s on 4 vCPUs (AMD EPYC)."]}